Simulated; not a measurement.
{"formula": "AgBi3O6", "space_group": "P2_1/c", "property": "orbital make-up of the electronic states", "method": {"name": "r²SCAN, with Löwdin's projections of the states", "program": "our DFT code", "known_error": "In our tests on 61 crystals, our DFT code and VASP agreed within 0.05 eV on a centre and 1 point on a share nine times in ten, but another choice of orbitals often changes a share by 10 to 60% of itself, and typically moves a centre by 0.1 eV, or by 0.3 for an early metal's d and 0.7 for a metal's p."}, "notes": ["Our DFT code projects the states on free atoms' orbitals, made orthogonal by Löwdin's method, and our own script averages over energy, so counts and shares are approximate.", "A shell's centre is the mean energy of the middle 80% of its filled states, over all its element's atoms, and its marks are the means around their 10% and 90% points. Its count includes its share of the bonds, so a formally empty shell has one too.", "What a shell has below the lowest energy that is counted, as in the 2s bands of N, O and F, is left out, so its count can be short.", "Energies are from the valence-band top, and states are counted down to −12 eV, or −17 for Bi 6s. A shell may have gaps between its marks, so its centre is a mean and needn't be a level. Weight in a distant band can pull a mark far out, and the centre too.", "The shares of the highest filled and the lowest empty state are means over any states that are degenerate with them. Those within 0.3 eV can differ, since a flatter band nearby can outweigh that state.", "The rest of the states lies in shells that aren't named, such as most elements' outer s, or in no orbital, as between the atoms. Most metals' empty p shells aren't projected on, so their neighbours' counts and shares take in part of that weight.", "These states are calculated without spin–orbit coupling, which would split Bi 6p.", "The remaining notes are on the crystal's structure and ground state.", "r²SCAN puts Cu's and Ag's filled d levels too high, so such a compound's gap is typically 0.8 to 1.5 eV too narrow, and can close."], "values": {"filled_shells": {"Ag 4d": {"electrons_per_atom": 9.8, "centre_eV": -1.86, "lower_mark_eV": -3.5, "upper_mark_eV": -0.4}, "Bi 6s": {"electrons_per_atom": 1.5, "centre_eV": -8.81, "lower_mark_eV": -10.4, "upper_mark_eV": -1.6}, "Bi 6p": {"electrons_per_atom": 1.3, "centre_eV": -4.15, "lower_mark_eV": -5.4, "upper_mark_eV": -1.7}, "O 2p": {"electrons_per_atom": 5.0, "centre_eV": -2.88, "lower_mark_eV": -5.9, "upper_mark_eV": -0.9}}, "shares_within_0.3_eV_of_the_valence_band_top_percent": {"Ag 4d": 46, "O 2p": 46, "Bi 6s": 2, "Bi 6p": 2, "the rest": 3}, "shares_within_0.3_eV_of_the_conduction_band_bottom_percent": {"O 2p": 48, "Bi 6s": 26, "Bi 6p": 13, "Ag 4d": 2, "the rest": 11}, "shares_of_the_highest_filled_state_percent": {"Ag 4d": 49, "O 2p": 46, "Bi 6s": 1, "Bi 6p": 1, "the rest": 3}, "shares_of_the_lowest_empty_state_percent": {"O 2p": 40, "Bi 6s": 25, "Bi 6p": 18, "Ag 4d": 1, "the rest": 16}}, "structure": {"cell": {"a": 5.797, "b": 6.406, "c": 9.644, "beta": 124.09}, "sites": [["Ag", "2a", 0, 0, 0], ["Bi", "2d", 0.5, 0, 0.5], ["Bi", "4e", 0.2383, 0.0408, 0.7496], ["O", "4e", 0.1276, 0.1438, 0.4477], ["O", "4e", 0.3039, 0.7054, 0.4279], ["O", "4e", 0.4165, 0.0681, 0.259]], "relaxed_in": "r²SCAN", "starting_structure": "a calculated one from the Alexandria database"}, "ground_state": {"method": "r²SCAN", "program": "our DFT code", "energy_above_hull_meV_per_atom": 38, "magnetic_order": "none"}, "run_times": {"this_property": ["Our DFT code, r²SCAN single point with density of states (20 atoms, 80 k-points, 630-point k-mesh for the density of states): 46 s on 16 vCPUs (AMD EPYC)."]}}